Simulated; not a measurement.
{"subject": "3C-SiC with Cd on 3.12% of the C sites (1.5×10²¹ cm⁻³)", "series": ["Dopants on 3.12% of the C sites of 3C-SiC (1.5×10²¹ cm⁻³)", "Cd on C in 3C-SiC"], "host": {"name": "3C-SiC", "space_group": "F-43m", "conventional_vectors_ang": {"a": [4.357, 0.0, 0.0], "b": [0.0, 0.0, 4.357], "c": [0.0, -4.357, 0.0]}, "about": "Its lattice was relaxed beforehand in our DFT code, with r²SCAN.", "conduction_edge_at": "X", "valence_edge_at": "Γ"}, "cell": {"about": "One neutral dopant in a periodic cell with the undoped lattice, so the dopants form an ordered array, all of them substitutional, with no pairs, clusters or compensating defects. It doesn't show whether so much can be dissolved, or how much of it would be active in a real sample. In particular, one neutral dopant can't form a negative DX centre by taking another's electron.", "formula": "Si32C31Cd", "nearest_dopants_apart_ang": 8.7, "vectors_ang": [[8.713, 0.0, 0.0], [0.0, 8.713, 0.0], [0.0, 0.0, 8.713]]}, "structure": {"method": "r²SCAN in VASP 6.6.1 (our patched build), on a k-mesh of 3×3×3, through Γ, with our own optimiser. PBEsol first relaxed 6 starts with no symmetry in a cell of 64 atoms: the dopant on its site, with its neighbours moved out or in, with a bond broken in either of two ways, and shaken. r²SCAN then relaxed the lowest few there, each with the symmetry that it nearly had, and the best once more with no symmetry and a bond stretched. A form with less symmetry is taken only if it's lower by about 0.03 eV. In r²SCAN, a dopant whose valence differs from the replaced atom's began with a moment, and unless one is given lost it, or was lower without it. A hybrid's own relaxation, which wasn't run, might trap a carrier that this leaves free.", "site": "C site, beside 4 Si", "point_group": "-43m", "keeps_the_site's_symmetry": true, "dopant's_move_ang": 0.0, "bonds_ang": ["Si 2.288", "Si 2.288", "Si 2.288", "Si 2.288"], "moment_bohr_magnetons": 2.17, "the_replaced_atom's_bonds_ang": ["Si 1.887", "Si 1.887", "Si 1.887", "Si 1.887"], "atoms_near_the_dopant_ang": ["Cd 0.000 0.000 0.000", "Si -1.321 1.321 1.321", "Si -1.321 -1.321 -1.321", "Si 1.321 1.321 -1.321", "Si 1.321 -1.321 1.321", "C 0.011 2.238 2.238", "C -0.011 2.238 -2.238", "C -0.011 -2.238 2.238", "C 0.011 -2.238 -2.238", "C 2.238 0.011 2.238", "C 2.238 -0.011 -2.238", "C 2.238 2.238 0.011", "C 2.238 -2.238 -0.011", "C -2.238 -0.011 2.238", "C -2.238 0.011 -2.238", "C -2.238 2.238 -0.011", "C -2.238 -2.238 0.011", "Si -1.094 1.094 -3.278", "Si -1.094 3.278 -1.094", "Si -1.094 -3.278 1.094", "Si -1.094 -1.094 3.278", "Si 1.094 1.094 3.278", "Si 1.094 3.278 1.094", "Si 1.094 -3.278 -1.094", "Si 1.094 -1.094 -3.278", "Si 3.278 1.094 1.094", "Si 3.278 -1.094 -1.094", "Si -3.278 1.094 -1.094", "Si -3.278 -1.094 1.094"]}, "lattice_strain": {"method": "r²SCAN in VASP 6.6.1 (our patched build): the doped cell's stress, less the undoped cell's and corrected for the plane waves' cutoff and the forces left on its atoms, over the host's stiffness. This is the strain that would free the cell, to first order, averaged over the dopant's orientations. It includes the free carriers' own effect. The bands below are at the undoped lattice, and the gap's further change is the undoped host's under this strain, in r²SCAN.", "known_error": "Against measured lattices, for 17 dopants in Si, Ge, diamond, GaAs, GaSb and two oxides, the median error in the strain over the dopants' density was 0.25 Å³, or 9%, with every sign right, which passed our check. In those oxides, Nb's in SrTiO₃ was 1% too large, and Sn's in In₂O₃ 37% too small. It has no layered host.", "mean_linear_strain_percent": 0.989, "linear_strain_over_the_dopants'_density_ang3": 6.54, "gap's_further_change_eV": 0.019}, "bands": {"method": "Each method is a self-consistent run in VASP 6.6.1 (our patched build) on the structure above, with a Gaussian smearing of 0.08 eV and no spin–orbit coupling. Our own script unfolds its orbitals by projecting them on the host's Bloch states. A doped cell's band edge is where most of the weight of the host's edge state has gone, so the dopant's own states may lie in the gap beyond it. Where the dopant splits degenerate states, an edge or valley is the mean of those that fold onto one k-point of the cell. Changes are from the same cell with no dopant, and an edge's own shift is against the mean potential at the cores of the host's atoms beyond the dopant's neighbours. A share on an atom is that of the weight within all the atoms' spheres. Carriers count as free where over half of their orbital (or 35%, if that gives a whole number of them) lies on the host's few states nearest the edge, or nearly all on its nearest dozen, and the edge itself holds some. Two filled orbitals that share one such state evenly count as one. The plane waves reach 430 eV, with the PAW files C_GW, Cd_GW and Si_GW. The array folds host states near the conduction edge onto each other, and the dopant's self-consistent potential mixes them. The scattering potential is the root-mean-square matrix element between those that first become nearly level, about 0.00 eV from the edge and 1.44 Å⁻¹ apart, times the cell's volume. Where a second band is nearly level at the same wavevector, the mean includes the element with it too, which may be zero by symmetry. In the Born approximation the rate of scattering between them goes as its square. It isn't a mobility, and says nothing of scattering between other states. It's left out where the dopant mixes them strongly with further levels. Levels are from the doped cell's valence edge, and their ranges are over the k-points that were run. The dopant's own are the states with over a quarter of their weight on it, within the energies that were looked at. For these levels, an edge that isn't well defined is taken as the undoped cell's, aligned by the potential at the cores, or, in a cell with no free carriers or partly filled band, as its lowest empty level, if that is higher.", "known_error": "Which of a dopant's carriers are bound, and its own levels, weren't checked against measurements, and one dopant in a cell can't be a mixture of charge states. Mo on 6.25% of In₂O₃'s In sites has no free electrons here in HSE06, though measured Mo-doped films have 2 to 5×10²⁰ cm⁻³. In our tests on F in ZnO and Al in Si, a cutoff of 620 eV with finer grids moved the meta-GGAs' change of gap, Fermi level and mass by at most 1%. For Al in 54 atoms of Si, a finer k-mesh moved HSE06's by 3%, 1% and under 1%. The array's shape matters. For 147 dopants in two shapes of cell, scaled to one concentration, r²SCAN's change of gap differed by a median of 0.012 eV (28% of it), and for one in ten by over 0.04 eV, or more than its own size.", "HSE06, a screened hybrid": {"k_mesh": "2×2×2, shifted off Γ", "spin": "It was started with a moment, and the array's moments are all parallel. An edge's level is the two spins' mean.", "outcome": "It gives no free carriers.", "moment_bohr_magnetons": {"cell": 2.0, "in_the_dopant's_sphere": 0.44, "in_its_neighbours'": 0.46}, "undoped_gap_eV": 2.223, "gap_change_eV": 0.364, "conduction_edge": {"shift_eV": 0.1, "weight_kept_percent": 90, "on_the_dopant_percent": 5.4, "split_in_the_minority_spin_between": [{"shift_eV": -0.182, "weight_percent": 27}, {"shift_eV": 0.244, "weight_percent": 63}], "minority_spin_over_majority_eV": 0.033}, "valence_edge": {"shift_eV": -0.263, "weight_kept_percent": 83, "on_the_dopant_percent": 1.0, "split_in_the_majority_spin_between": [{"shift_eV": -0.284, "weight_percent": 83}, {"shift_eV": 2.098, "weight_percent": 11}], "minority_spin_over_majority_eV": 0.043}, "gap_between_the_cell's_filled_and_empty_bands_at_the_k_points_run_eV": -0.319, "impurity_bands_in_the_gap": [{"spin": "majority", "range_at_its_few_k_points_eV": [1.6, 2.28], "on_the_dopant_percent": 30, "on_its_neighbours_percent": 30, "can_hold_electrons": 1}, {"spin": "majority", "range_at_its_few_k_points_eV": [1.98, 2.36], "on_the_dopant_percent": 28, "on_its_neighbours_percent": 28, "can_hold_electrons": 2}, {"spin": "minority", "range_at_its_few_k_points_eV": [2.3, 2.68], "on_the_dopant_percent": 24, "on_its_neighbours_percent": 28, "can_hold_electrons": 1}], "dopant's_own_levels": [{"shell": "p", "spin": "majority", "range_at_its_few_k_points_eV": [1.6, 1.6], "on_the_dopant_percent": 30}, {"shell": "p", "spin": "majority", "range_at_its_few_k_points_eV": [2.17, 2.17], "on_the_dopant_percent": 28}, {"shell": "p", "spin": "minority", "range_at_its_few_k_points_eV": [3.1, 3.1], "on_the_dopant_percent": 27}], "energies_looked_at_eV": [-1.0, 6.1], "notes": ["The cell's own gap is negative, as its filled and empty bands overlap.", "Its k-mesh is too coarse to give a wide band's mean level or filling, and may part one such band into several entries."]}, "r²SCAN, a meta-GGA": {"k_mesh": "6×6×6, shifted off Γ", "spin": "It was started with a moment, and the array's moments are all parallel. An edge's level is the two spins' mean.", "outcome": "The dopant mixes so strongly with the host's conduction band that its electrons are neither clearly free nor clearly bound, so they are given no number, Fermi level or mass.", "moment_bohr_magnetons": {"cell": 2.25, "in_the_dopant's_sphere": 0.44, "in_its_neighbours'": 0.48}, "undoped_gap_eV": 1.72, "gap_change_eV": 0.359, "conduction_edge": {"shift_eV": 0.101, "weight_kept_percent": 90, "on_the_dopant_percent": 5.3, "split_in_the_minority_spin_between": [{"shift_eV": -0.125, "weight_percent": 27}, {"shift_eV": 0.243, "weight_percent": 63}], "minority_spin_over_majority_eV": 0.062}, "valence_edge": {"shift_eV": -0.258, "weight_kept_percent": 82, "on_the_dopant_percent": 1.2, "split_in_the_majority_spin_between": [{"shift_eV": -0.279, "weight_percent": 82}, {"shift_eV": 1.911, "weight_percent": 12}], "minority_spin_over_majority_eV": 0.043}, "scattering_potential_for_electrons_eV_ang3": 90.0, "impurity_bands_in_the_gap": [{"spin": "majority", "mean_eV": 1.57, "range_eV": [1.42, 1.89], "filled_percent": 100, "on_the_dopant_percent": 27, "on_its_neighbours_percent": 28, "can_hold_electrons": 1}, {"spin": "majority", "mean_eV": 1.92, "range_eV": [1.79, 2.17], "filled_percent": 100, "on_the_dopant_percent": 28, "on_its_neighbours_percent": 27, "can_hold_electrons": 2}], "dopant's_own_levels": [{"shell": "p", "lies": "in the gap", "spin": "majority", "mean_eV": 1.81, "range_eV": [1.42, 2.13], "filled_percent": 100, "on_the_dopant_percent": 28}, {"shell": "p", "lies": "in the conduction band", "spin": "minority", "mean_eV": 2.6, "range_eV": [2.44, 2.86], "filled_percent": 0, "on_the_dopant_percent": 28}], "energies_looked_at_eV": [-1.1, 5.6]}, "TASK, a meta-GGA made for band gaps": {"k_mesh": "6×6×6, shifted off Γ", "spin": "It was started with a moment, and the array's moments are all parallel. An edge's level is the two spins' mean.", "outcome": "The dopant mixes so strongly with the host's conduction band that its electrons are neither clearly free nor clearly bound, so they are given no number, Fermi level or mass.", "moment_bohr_magnetons": {"cell": 2.25, "in_the_dopant's_sphere": 0.49, "in_its_neighbours'": 0.51}, "undoped_gap_eV": 1.99, "conduction_edge": {"note": "It isn't well defined, since the dopant spreads its weight over levels that lie well apart.", "split_in_the_minority_spin_between": [{"shift_eV": -0.218, "weight_percent": 27}, {"shift_eV": 0.263, "weight_percent": 63}]}, "valence_edge": {"shift_eV": -0.265, "weight_kept_percent": 82, "on_the_dopant_percent": 1.2, "split_in_the_majority_spin_between": [{"shift_eV": -0.292, "weight_percent": 82}, {"shift_eV": 2.065, "weight_percent": 12}], "minority_spin_over_majority_eV": 0.055}, "impurity_bands_in_the_gap": [{"spin": "majority", "mean_eV": 1.71, "range_eV": [1.56, 2.05], "filled_percent": 100, "on_the_dopant_percent": 29, "on_its_neighbours_percent": 27, "can_hold_electrons": 1}, {"spin": "majority", "mean_eV": 2.07, "range_eV": [1.94, 2.33], "filled_percent": 100, "on_the_dopant_percent": 30, "on_its_neighbours_percent": 26, "can_hold_electrons": 2}], "dopant's_own_levels": [{"shell": "p", "lies": "in the gap", "spin": "majority", "mean_eV": 1.96, "range_eV": [1.56, 2.31], "filled_percent": 100, "on_the_dopant_percent": 29}, {"shell": "p", "lies": "in the conduction band", "spin": "minority", "mean_eV": 2.85, "range_eV": [2.69, 3.12], "filled_percent": 0, "on_the_dopant_percent": 29}], "energies_looked_at_eV": [-1.1, 5.8]}, "LAK, a meta-GGA made for gaps and bonding": {"k_mesh": "6×6×6, shifted off Γ", "spin": "It was started with a moment, and the array's moments are all parallel. An edge's level is the two spins' mean.", "outcome": "The dopant mixes so strongly with the host's conduction band that its electrons are neither clearly free nor clearly bound, so they are given no number, Fermi level or mass.", "moment_bohr_magnetons": {"cell": 2.23, "in_the_dopant's_sphere": 0.48, "in_its_neighbours'": 0.5}, "undoped_gap_eV": 2.134, "conduction_edge": {"note": "It isn't well defined, since the dopant spreads its weight over levels that lie well apart.", "split_in_the_minority_spin_between": [{"shift_eV": -0.254, "weight_percent": 27}, {"shift_eV": 0.232, "weight_percent": 63}]}, "valence_edge": {"shift_eV": -0.253, "weight_kept_percent": 83, "on_the_dopant_percent": 1.1, "split_in_the_majority_spin_between": [{"shift_eV": -0.278, "weight_percent": 83}, {"shift_eV": 1.983, "weight_percent": 12}], "minority_spin_over_majority_eV": 0.05}, "impurity_bands_in_the_gap": [{"spin": "majority", "mean_eV": 1.66, "range_eV": [1.52, 1.99], "filled_percent": 100, "on_the_dopant_percent": 29, "on_its_neighbours_percent": 28, "can_hold_electrons": 1}, {"spin": "majority", "mean_eV": 2.0, "range_eV": [1.88, 2.24], "filled_percent": 100, "on_the_dopant_percent": 29, "on_its_neighbours_percent": 27, "can_hold_electrons": 2}], "dopant's_own_levels": [{"shell": "p", "lies": "in the gap", "spin": "majority", "mean_eV": 1.89, "range_eV": [1.52, 2.19], "filled_percent": 100, "on_the_dopant_percent": 29}, {"shell": "p", "lies": "in the conduction band", "spin": "minority", "mean_eV": 2.86, "range_eV": [2.7, 3.1], "filled_percent": 0, "on_the_dopant_percent": 28}], "energies_looked_at_eV": [-1.1, 5.9]}, "agreement": "At the undoped lattice the gap widens in HSE06 and r²SCAN."}, "run_times": ["PBEsol relaxation of a doped cell in VASP, 6 runs (64 atoms): 165 to 326 s each on 8 vCPUs (AMD EPYC).", "r²SCAN relaxation of a doped cell in VASP, 3 runs (64 atoms): 661 to 1,579 s each on 16 vCPUs (AMD EPYC, Intel Xeon).", "r²SCAN relaxation of a doped cell in VASP (64 atoms): 2,728 s on 32 vCPUs (Intel Xeon).", "r²SCAN stress of the doped cell in VASP (64 atoms): 583 s on 16 vCPUs (Intel Xeon).", "r²SCAN stress of the undoped cell in VASP (64 atoms): 583 s on 8 vCPUs (AMD EPYC).", "r²SCAN bands of the doped cell in VASP (64 atoms): 348 s on 32 vCPUs (AMD EPYC).", "r²SCAN bands of the undoped cell in VASP (64 atoms): 266 s on 32 vCPUs (AMD EPYC).", "TASK bands of the doped cell in VASP (64 atoms): 275 s on 32 vCPUs (AMD EPYC).", "TASK bands of the undoped cell in VASP (64 atoms): 157 s on 32 vCPUs (AMD EPYC).", "LAK bands of the doped cell in VASP (64 atoms): 532 s on 32 vCPUs (Intel Xeon).", "LAK bands of the undoped cell in VASP (64 atoms): 192 s on 32 vCPUs (AMD EPYC).", "HSE06 bands of the doped cell in VASP (64 atoms): 2,151 s on 32 vCPUs (AMD EPYC).", "HSE06 bands of the undoped cell in VASP (64 atoms): 884 s on 32 vCPUs (AMD EPYC)."]}